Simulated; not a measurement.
{"formula": "MnFeSi", "space_group": "P-62m", "property": "magnetic moments under pressure", "method": {"name": "r²SCAN, from cells of slightly less and more volume with the shape and atoms relaxed, at 0 K", "program": "dft", "known_error": "In our tests of r²SCAN on three strongly magnetic metals, the net moment's fall with pressure was within 12% of the measured one in two of them, but three times too small in YFe₂, and in 29 crystals whose d ln m/d ln V was 1 or more, another meta-GGA found no magnetic order in half, and typically differed by a factor of two in the rest."}, "notes": ["r²SCAN can give V, Cr or Mn moments that are too large, or that the real metal lacks, and may then make it far too soft. In one test, on ten metals in which a third or more of the atoms were of those elements and had at least 1 μB, three bulk moduli were 24 to 43% below the measured ones, and the rest within 18%.", "The remaining notes are on the crystal's structure and ground state.", "r²SCAN puts the magnetic metals Cr, Fe and Co too low in energy beside many of their compounds, so one that has been made can seem unstable, most of all where that element is among its competing phases.", "r²SCAN can give a metal moments that are too large, or that the real one lacks, and can choose the wrong order.", "r²SCAN's large moments on Mn made several metals' volumes over 5% too large in our tests."], "caution": "The crystal's structure or ground state is in some doubt; see the notes after the results.", "values": {"log_moment_slope_with_log_volume": 0.66, "hydrostatic_bulk_modulus_GPa": 169}, "structure": {"cell": {"a": 6.389, "c": 3.075}, "sites": [["Mn", "3f", 0.3907, 0, 0], ["Fe", "3g", 0.7318, 0, 0.5], ["Si", "1a", 0, 0, 0], ["Si", "2d", "1/3", "2/3", 0.5]], "relaxed_in": "r²SCAN", "starting_structure": "a calculated one from the Open Quantum Materials Database"}, "ground_state": {"method": "r²SCAN", "program": "dft", "energy_above_hull_meV_per_atom": 12, "magnetic_order": "ferromagnetic"}, "notes_on_the_results": {"notes": ["With 2% less and more volume (steps of 0.02 in ln V), and the shape and atoms relaxed, in the same magnetic order, the pressure changes by +3.43 and −3.31 GPa, which is a bulk modulus of 169 GPa. Each 1% of volume changes a by 0.23% and c by 0.54%.", "The integral of the spin density's size, which is 1.88 μB per atom, changes by −1.49% when squeezed and by +1.15% when stretched, so d ln m/d ln V is 0.66. The net moment changes by −0.060 and +0.035 μB per formula unit.", "The remaining notes are on the crystal's structure and ground state.", "The crystal lies 12 meV per atom above another structure of this formula, one built by analogy with a form of MnNiSi, in space group Pnma."]}, "run_times": {"this_property": ["r²SCAN relaxation in a fixed cell, 7 runs (9 atoms, 1,024 k-points, spin-polarised): from 18 s (1 step) to 33 s (3 steps) on 16 vCPUs (AMD EPYC), summing to 3.1 min."]}}